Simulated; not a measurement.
{"formula": "SnSbTe2", "space_group": "P4/mmm", "property": "electric field gradients and quadrupole couplings", "method": {"name": "r²SCAN+rVV10", "program": "dft", "known_error": "In our tests on 74 crystals, 83 quadrupole couplings of various elements lay typically 10% from the measured ones, and within 25% four times in five, though small ones can be far off."}, "notes": ["Spin–orbit coupling is left out, which can move the gradients at and beside Sn, Sb and Te. In our tests it moved some heavy elements' by next to nothing, and Bi's in Bi₂Se₃ by over half."], "caution": "Some of these results are doubtful; see the notes after them.", "structure": {"cell": {"a": 4.45, "c": 6.296}, "sites": [["Sn", "1a", 0, 0, 0], ["Sb", "1d", 0.5, 0.5, 0.5], ["Te", "1b", 0, 0, 0.5], ["Te", "1c", 0.5, 0.5, 0]], "relaxed_in": "r²SCAN+rVV10", "starting_structure": "a calculated one from the Alexandria database"}, "values": {"sites": null}, "ground_state": {"method": "r²SCAN+rVV10", "program": "dft", "energy_above_hull_meV_per_atom": 94, "magnetic_order": "none"}, "notes_on_the_results": {"notes": ["The gradients are for atoms at rest. Vzz is the tensor's principal value of largest size, in 10²¹ V/m², and η its asymmetry. C_Q is the size of eQVzz/h, for ¹²¹Sb, which has spin 5/2 and Q = −543 mb (Stone, IAEA, INDC(NDS)-0833, 2021). A site's number counts its element's sites in the structure's order. None is given as a value, since a gradient at Sb didn't settle.", "The gradient at Sb didn't settle, since its Vzz of about +1.24 changes by 0.39 on a coarser mesh of k-points.", "Vzz at other sites: Sn +0.41, Te1 −12.8, Te2 +13.5.", "At another element's site that isn't called unsure, a coarser mesh of k-points may change the gradient by up to a quarter, or by 0.04 × 10²¹ V/m² where it is small."]}, "run_times": {"this_property": ["r²SCAN+rVV10 single point with electric field gradients, 2 runs (4 atoms): 12 s (2,916 k-points) and 29 s (7,776 k-points) on 16 vCPUs (Intel Xeon)."]}}